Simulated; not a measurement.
{"fragment": "Al(CH2CHCH2)I", "formula": "AlC3H5I", "face": "IrAl(110)", "about": "Part of a network of reactions for the thermal atomic layer deposition of IrAl on itself. The slab was cut from the crystal at rev-vdW-DF2's lattice (a = 3.006 Å), and is 6.5 Å thick, with its lowest 50% of atoms held and Al and Ir outermost. In rev-vdW-DF2 it had the lowest surface energy, by only 1 to 3%, of 8 endings of 5 low-index faces that aren't polar, each in its smallest cell, at chemical potentials midway between those of the film's equilibria with its two neighbouring solids. In rev-vdW-DF2's tests of this slab with Cl, CO and an adatom, a finer k-mesh than the energies' moved an energy of adsorption by up to 0.04 eV (2.2%), a wider cell (where the site was the same) by 0.02 eV (1.0%), and more held layers by 0.08 eV (4.1%), where the percentages are of those energies' mean size.", "method": "Plane-wave PAW DFT. rev-vdW-DF2 made the structures and vibrations, from starts that learned potentials proposed, and r²SCAN+rVV10, optB88-vdW and RPBE are single points on those structures. optB88-vdW is close kin to rev-vdW-DF2, so their agreement shows little, and RPBE has no dispersion, so it binds large fragments too weakly. A star marks what is adsorbed. Each fragment is alone in its cell on a clean face, where a film that grows is crowded and rough. Energies are electronic, with no zero-point energy unless they say so. The slab is Al32Ir32, with its lowest 32 atoms held, in a cell of 1.02 nm² by 25 Å, with a dipole correction. Its k-mesh is 2×2 shifted for structures and 3×3 for energies, which are extrapolated from a Gaussian smearing of 0.2 eV. Each energy had a search for lower electronic states. rev-vdW-DF2's also tested for a magnet, and the other methods have spin only where it found one. Free molecules and solids were relaxed in rev-vdW-DF2 too, in cells and meshes of their own, and each method has one cutoff for them and the slab. Atoms count as bonded within 1.22 times the sum of their covalent radii plus 0.1 Å, and hollows of different stacking aren't told apart. Wavenumbers are with the slab held still, so by the reduced mass the stretch of a bond to one of its atoms is too low, by up to about half where that atom is much the lighter.", "search": "The learned potential PET-MAD relaxed 112 starts, which were made by docking it at random sites. It then tried 96 changes to the lowest. Another learned potential relaxed 144 more starts. DFT relaxed 5 of the proposed structures.", "known_errors": ["Against 9 binding energies of H, O and small molecules on Ru, Rh and Ir, derived from measurements, the mean absolute error was 0.33 eV (29% of the mean size) in rev-vdW-DF2, 0.49 (43%) in r²SCAN+rVV10, 0.33 (29%) in optB88-vdW and 0.29 (25%) in RPBE. In rev-vdW-DF2, all of them were too strong. RPBE's error is mostly that of NH₃ and two alkanes, which it binds too weakly or not at all. In rev-vdW-DF2, 7 differences between them of over 0.2 eV (0.61 on average) were 25% off, and 100% had the right sign. So rev-vdW-DF2 missed our pass mark (0.2 eV and 25%, with differences under 50% off and 85% right in sign). Trends between faces are barely tested. No measured case had a halogen, a precursor or a large ligand, or was on Mo or a compound.", "In all 26 whole reactions that were checked against tabulated enthalpies (of metal halides, carbonyls and RuO₄), all four methods put the way from the gaseous precursor to the film too far uphill, by a mean 1.6 to 1.9 eV a molecule (47% to 57% of the mean size). Their spread doesn't show this error, and how it's shared among the steps is unknown.", "A random 75 early fragments were searched again, about three times as hard and from another seed. In rev-vdW-DF2 that found a state over 0.1 eV lower (3% of a mean formation energy) in 6 of them, by at most 0.8 eV. The larger ones among them had had about 50 to 65 starts on PET-MAD, where later ones have 112."], "first_starts_that_became_something_else_on_PET-MAD": {"Al(CH2CHCH2)* + I*": 39, "AlI* + CH2CHCH2*": 5}, "formation_energy_eV": {"reaction": "Al(solid) + 3 CH4(g) + HI(g) → Al(CH2CHCH2)I* + 4 H2(g)", "rev-vdW-DF2": -0.54, "r²SCAN+rVV10": -0.56, "optB88-vdW": -0.62, "RPBE": 0.93, "range": "1.55 eV, 234% of their mean size (0.08 eV without RPBE)", "signs": "differ, but only by RPBE's"}, "in_rev-vdW-DF2": {"bonded": "Al to 2 Al and 2 Ir; C to 1 Ir (×2)", "bonds_to_the_slab_Å": {"Al1–Ir(s)": [2.51, 2.62], "Al1–Al(s)": [2.67, 3.16], "C2–Ir(s)": [2.2], "C5–Ir(s)": [2.3]}, "own_bonds_Å": {"C2–C5": 1.43, "Al1–C7": 2.08, "C5–C7": 1.51, "Al1–I10": 2.54}, "bader_charge_e": 0.5, "bader_charges_e": {"Al1": 2.01, "C2": -0.12, "C5": -0.11, "C7": -0.66, "I10": -0.71}, "work_function_eV": {"clean": 5.22, "with_it": 5.12}, "d_band_centre_of_the_bonded_atoms_when_clean_eV": -1.69, "largest_move_of_a_slab_atom_Å": 0.19, "wavenumbers_cm-1": "21 27 86 106 123 171 181 224 322 354 398 442 542 586 792 889 947 991 1021 1043 1163 1187 1320 1368 1425 2879 2936 2952 2992 3070", "poses_and_their_eV_above_it_on_the_structures_mesh": [["Al to 2 Al and 2 Ir; C to 1 Ir (×2)", 0.0], ["Al to 1 Al and 2 Ir; C to 1 Ir (×2); I to 1 Ir", 0.06], ["Al to 2 Al and 2 Ir; C to 1 Ir", 0.1], ["Al to 1 Al and 1 Ir; C to 1 Ir (×2); I to 1 Al and 1 Ir", 0.25], ["Al to 1 Ir; C to 1 Ir (×2); I to 1 Ir", 0.26]], "structure_Å": "Al1 0.00 0.00 1.84; C2 -2.75 3.53 2.09; H3 -3.66 3.04 2.43; H4 -2.65 4.57 2.42; C5 -1.56 2.74 2.04; H6 -0.63 3.30 2.24; C7 -1.48 1.31 2.51; H8 -2.48 0.83 2.50; H9 -1.16 1.34 3.57; I10 1.19 -1.15 3.76; Al(s) -1.55 0.86 -0.15; Al(s) 2.04 -1.58 0.01; Ir(s) 1.15 0.88 -0.21; Ir(s) -0.60 -1.57 -0.17; Ir(s) -2.32 3.30 -0.06"}, "run_times": ["a search for a fragment's poses with the learned potential PET-MAD (74 atoms): 519 s on 16 vCPUs (AMD EPYC).", "relaxations with a learned potential, and not DFT (74 atoms): 26 s on one shared H100.", "rev-vdW-DF2 relaxation of a slab, 6 runs (64 to 74 atoms): 18 to 225 s each on 16 vCPUs (AMD EPYC, Intel Xeon).", "rev-vdW-DF2 single point on a slab, with a search for lower electronic states, 4 runs (64 to 74 atoms): 13 to 737 s each on 16 vCPUs (AMD EPYC, Intel Xeon).", "r²SCAN+rVV10 single point on a slab, with a search for lower electronic states, 2 runs (64 to 74 atoms): 79 to 345 s each on 16 vCPUs (AMD EPYC, Intel Xeon).", "optB88-vdW single point on a slab, with a search for lower electronic states, 2 runs (64 to 74 atoms): 30 to 48 s each on 16 vCPUs (AMD EPYC).", "RPBE single point on a slab, with a search for lower electronic states, 2 runs (64 to 74 atoms): 19 to 27 s each on 16 vCPUs (AMD EPYC).", "rev-vdW-DF2 force constants of an adsorbate by finite differences in the DFT code, 2 runs (74 atoms): 408 to 948 s each on 16 vCPUs (AMD EPYC, Intel Xeon)."]}